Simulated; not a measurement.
{"formula": "Sr2IrNbO6", "space_group": "C2/m", "property": "Seebeck coefficient against doping and temperature", "of": {"carriers": "holes"}, "method": {"name": "Boltzmann equation at a constant relaxation time, on r²SCAN's bands with spin–orbit coupling", "program": "The DFT code and BoltzTraP2 26.3.1", "known_error": "In our only tests with gaps over 1 eV in r²SCAN, on three oxides and TiCoSb, whose gaps reach 2.2 eV, it fell short of all 14 measured coefficients, typically by a third."}, "notes": ["BoltzTraP2 interpolated the bands from 607 k-points that symmetry leaves distinct, and misses further points near the edges by about 1 meV.", "Each mass is that of one parabolic band with as many holes and the same conductivity or Seebeck coefficient.", "The values without an axis are for grains of all orientations side by side. In so low a symmetry the axes are the conductivity's principal ones, which are found anew at each doping and temperature.", "While one sign of carrier conducts, the coefficient depends on how the relaxation time changes with energy, and not on its length. The second set of values has scattering in proportion to the density of states, which in doped crystals missed measurements by more, nearly always falling short, and sometimes had the wrong sign.", "Doping only moves the Fermi level in the static crystal's bands, which is crude at 10²¹ per cm³. Phonon drag and polarons are left out, and whether the crystal can be so doped or so heated isn't calculated.", "The remaining notes are on the crystal's structure and ground state.", "In our tests on compounds of Rh, Ir, Pd, Pt or Au with oxygen or a halogen, the gap in r²SCAN was typically 30 to 50% narrower than HSE06's, which may itself be too wide.", "With spin–orbit coupling a gap in r²SCAN is usually too narrow, so it needn't be nearer the real one than the gap without."], "caution": "Some of these results are doubtful; see the notes after them.", "values": {"net_doping_per_cm3": [1e+18, 1e+19, 1e+20, 1e+21], "seebeck_coefficient_microvolt_per_K": {"300 K": [736, 538, 341, 157], "600 K": [807, 609, 411, 214], "900 K": [768, 639, 441, 243]}, "seebeck_coefficient_with_scattering_by_density_of_states_microvolt_per_K": {"300 K": [675, 478, 284, 124], "600 K": [794, 596, 400, 217], "900 K": [611, 654, 459, 267]}, "seebeck_coefficient_by_axis_microvolt_per_K": {"best conducting": {"300 K": [729, 531, 335, 151], "600 K": [803, 605, 407, 211], "900 K": [789, 636, 438, 240]}, "second": {"300 K": [731, 533, 336, 152], "600 K": [801, 603, 405, 209], "900 K": [785, 634, 436, 238]}, "third": {"300 K": [753, 555, 358, 170], "600 K": [820, 622, 423, 226], "900 K": [725, 648, 450, 251]}}, "conductivity_over_relaxation_time_1e18_per_ohm_m_s": {"300 K": [0.0091, 0.091, 0.9, 8.5], "600 K": [0.008, 0.08, 0.79, 7.7], "900 K": [0.0077, 0.073, 0.73, 7.2]}, "conductivity_over_relaxation_time_by_axis_1e18_per_ohm_m_s": {"best conducting": {"300 K": [0.01, 0.1, 1.0, 9.4], "600 K": [0.0086, 0.086, 0.85, 8.2], "900 K": [0.008, 0.078, 0.78, 7.5]}, "second": {"300 K": [0.01, 0.1, 1.0, 9.3], "600 K": [0.0086, 0.086, 0.85, 8.1], "900 K": [0.0079, 0.077, 0.76, 7.4]}, "third": {"300 K": [0.0068, 0.068, 0.68, 6.9], "600 K": [0.0068, 0.068, 0.68, 6.8], "900 K": [0.0071, 0.066, 0.66, 6.5]}}, "undoped_seebeck_coefficient_microvolt_per_K": {"900 K": -620}, "undoped_seebeck_coefficient_with_scattering_by_density_of_states_microvolt_per_K": {"900 K": -799}, "undoped_seebeck_coefficient_by_axis_microvolt_per_K": {"best conducting": {"900 K": -736}, "second": {"900 K": -510}, "third": {"900 K": -494}}, "undoped_conductivity_over_relaxation_time_1e18_per_ohm_m_s": {"900 K": 0.0039}, "undoped_conductivity_over_relaxation_time_by_axis_1e18_per_ohm_m_s": {"best conducting": {"900 K": 0.0058}, "second": {"900 K": 0.0029}, "third": {"900 K": 0.0028}}, "undoped_carriers_of_each_sign_per_cm3": {"900 K": 8.3e+16}, "fermi_level_below_the_valence_band_top_eV": {"300 K": [-0.15, -0.1, -0.03, 0.04], "600 K": [-0.37, -0.25, -0.13, 0.0], "900 K": [-0.59, -0.42, -0.24, -0.04]}, "conductivity_mass_in_electron_masses": {"300 K": [3.1, 3.1, 3.1, 3.3], "600 K": [3.5, 3.5, 3.5, 3.7], "900 K": [3.8, 3.8, 3.8, 3.9]}, "seebeck_mass_in_electron_masses": {"300 K": [6.5, 6.5, 6.6, 6.5], "600 K": [5.7, 5.7, 5.7, 5.4], "900 K": [4.8, 4.8, 4.8, 4.6]}, "highest_power_factor_over_relaxation_time_1e10_W_per_m_K2_s": {"300 K": 21, "600 K": 35, "900 K": 42}, "doping_at_that_power_factor_per_cm3": {"300 K": 1e+21, "600 K": 1e+21, "900 K": 1e+21}, "seebeck_coefficient_at_that_power_factor_microvolt_per_K": {"300 K": 157, "600 K": 214, "900 K": 243}, "gap_of_these_bands_eV": 1.45}, "structure": {"cell": {"a": 9.752, "b": 5.603, "c": 5.676, "beta": 125.58}, "sites": [["Sr", "4i", 0.2512, 0, 0.7482], ["Ir", "2a", 0, 0, 0], ["Nb", "2d", 0, 0.5, 0.5], ["O", "4i", 0.2538, 0, 0.1992], ["O", "8j", 0.0286, 0.2524, 0.2833]], "relaxed_in": "r²SCAN", "starting_structure": "a calculated one, made by putting other elements into a structure from the Materials Project or the Crystallography Open Database and relaxing it with the learned potential PET-OMat"}, "ground_state": {"method": "r²SCAN", "program": "dft", "energy_above_hull_meV_per_atom": 4, "magnetic_order": "none"}, "notes_on_the_results": {"notes": ["The undoped crystal's own electrons and holes change the coefficient by 10 μV/K or more up to 10¹⁸ per cm³ at 900 K, and the second set's often at heavier doping and lower temperature too. Those values hang on the gap, and on giving electrons and holes the same relaxation time. r²SCAN usually makes a gap too narrow. HSE06 gives these bands a gap of 2.55 eV.", "The bands have a gap of 1.45 eV, against a gap of 1.59 eV without spin–orbit coupling.", "Within 0.3 eV of their top, the valence bands have maxima at the zone-boundary point k = (0.5, 0.5, −0.5) (2 valleys) and at the zone-boundary point k = (1, 0, 0) (one valley, 0.02 eV lower). Here k is in the reciprocal axes of the conventional cell. Valleys with a barrier of under 15 meV between them count as one.", "The undoped values hang on the gap, and the coefficient above all on the assumption that electrons and holes have the same relaxation time. At 900 K they hold only for a perfect crystal, since a real one's defects can outnumber so few carriers. At 300 and 600 K the gap is too wide for the sums to give them.", "The highest power factor is sought among the dopings of 10¹⁷ to 10²¹ per cm³ that give the coefficient the carriers' own sign, and leave the Fermi level within 0.5 eV of the gap. At 300, 600 and 900 K it is still rising at one of those limits."]}, "run_times": {"this_property": ["r²SCAN+SOC single point with band energies, 3 runs (10 atoms, 4×4×4 k-mesh): from 15 s (bands at 88 k-points) to 36 s (bands at 262 k-points) on 16 vCPUs (AMD EPYC), summing to 85 s.", "BoltzTraP2, band interpolation and Boltzmann transport (10 atoms, 6 bands, 607 irreducible k-points): 9 s on 4 vCPUs (AMD EPYC).", "BoltzTraP2, band interpolation and search for valleys (10 atoms, 6 bands, 607 irreducible k-points): 6 s on 4 vCPUs (AMD EPYC).", "Together these used 24 vCPU-minutes."]}}